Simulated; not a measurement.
{"formula": "Au2Sn", "space_group": "Pnma", "property": "band gap", "method": {"name": "HSE06, without phonons or spin–orbit coupling", "program": "dft", "known_error": "In our tests HSE06 closed several narrow gaps, of up to 0.3 eV, and an optical one of 0.75 eV. A zero can also be false where the real crystal has a lower symmetry."}, "values": {"band_gap_eV": 0.0, "band_gap_with_spin_orbit_eV": null}, "structure": {"cell": {"a": 5.593, "b": 3.806, "c": 11.725}, "sites": [["Au", "4c", 0.0583, 0.25, 0.23], ["Au", "4c", 0.2503, 0.25, 0.8898], ["Sn", "4c", 0.2407, 0.25, 0.5684]], "relaxed_in": "r²SCAN", "starting_structure": "a calculated one from the Alexandria database"}, "ground_state": {"method": "r²SCAN", "program": "dft", "energy_above_hull_meV_per_atom": 19, "band_gap_eV": 0.0, "band_gap_with_spin_orbit_eV": 0.0, "magnetic_order": "none"}, "notes_on_the_results": {"notes": ["HSE06 with spin–orbit coupling wasn't run, since so plain a metal would have no gap with it either."]}, "run_times": {"this_property": ["HSE06 single point with band energies (12 atoms, 64 k-points, bands at 8 k-points): 52 s on 16 vCPUs (Intel Xeon)."]}}